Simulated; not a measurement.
{"what": "the Si 2p XPS line, atom by atom", "series": ["the Si 2p line in this stack, by the atom's bonds and depth, with typical atoms of the commonest and the most unlike bondings", "the Si 2p line of a film, from that of the amorphous Si₃N₄ beside it, by the film", "the Si 2p line of Si in each bonding at an interface, from that of the amorphous Si₃N₄ there, by the stack"], "stack": "SiO₂ on Si₃N₄", "model": "The clean cell has 264 atoms and is 11.3 × 11.3 Å in the plane. It repeats 14 Å of amorphous Si₃N₄ and 12 Å of amorphous SiO₂, with no vacuum. The two glasses are one small, fully bonded network, of about 2.8 g/cm³ in the nitride and 2.3 in the oxide. 7% of the nitride's atoms are H, which its band edges and permittivity leave out. The cell is one of 48 networks that were annealed by switching bonds under a model of springs, with 11 H atoms on chosen sorts of site. The learned potential PET-MAD relaxed the lowest, and r²SCAN chose among eight for a low energy, a clean gap and a usual density. The cell was aged until 47 anneals and pushes with PET-MAD proposed nothing that r²SCAN put 0.01 eV lower. r²SCAN then relaxed its atoms and its period. A real interface has many local structures, and this is only one.", "method": "XPS binding energies by ΔSCF in VASP 6.6.1, with plane waves to 420 eV and PAW potentials, in the screened hybrid HSE06, the meta-GGA r²SCAN and the GGA PBEsol, each self-consistent. A binding energy is the total energy with one core electron taken from one atom, less the ground state's, with the atoms held. The valence electrons relax about the hole. The hole is spherical and has no spin, and the other core electrons are frozen, so there are no multiplets, spin–orbit splittings, satellites or widths. The structures were relaxed beforehand in our DFT code's HSE06. The runs have the one k-point (¼, ¼, ¼). The electron leaves the cell, and the hole's periodic images are removed by this study's own solution of Komsa and Pasquarello's model, with the layers' calculated optical permittivities. That leaves a lone hole at its nearest interface, with the thick layer on each side going on for ever, and with any layer of under 8.5 Å between them as it is. No layer has free carriers. The PAW files are H, N, O and Si_GW. VASP's warning from BRMIX comes once, as a charged cell's run starts from neutral atoms' densities, and is harmless there. Where mixing didn't settle, a run went on by direct minimisation, and any error from FEXCP is that first try's.", "known_errors": "Against measurements, this study's HSE06 values (r²SCAN's at metals) were off on average by 0.32 eV (28.4%) in 55 shifts of atoms at interfaces or defects (with the right sign in 50 of the 51 of 0.3 eV or more), 0.33 eV (12.1%) in 16 shifts between layers (with the right sign in 16 of the 16 of 0.3 eV or more) and 0.42 eV (42% of a typical shift of 1 eV) in 38 lines counted from another element's or from a metal's Fermi level. Our marks are 25% with nine right signs in ten for each of the first two groups, and 0.5 eV for the third. By those, the first misses. Without GeO₂'s values, whose miss led us to change Ge's PAW file, the first group was 0.29 eV (26.6%) off, and the first misses. 49 more measured values have no calculated one. A measured peak's assignment to a bonding is itself often inferred, and some were measured on another shell, as Ga's and Ge's 3d. Of the shifts in the first two groups, Si's 36 were 0.20 eV (10.8%) off. As a test of the frozen core, HSE06's shifts between gas molecules were set against all-electron ΔSCF in PySCF: Si 2p was, on average over 5 shifts, 0.26 eV (12%) too large. In r²SCAN, a cell of twice the area moved six shifts in three clean stacks by up to 0.04 eV (4% of a shift of 1 eV), and a 4 × 4 mesh of k-points by up to 0.01. A shift between two layers includes this model's interface dipole. Its error can only be judged from the band offsets, which have the functional's own error too. In our DFT code's HSE06 its barrier for holes from amorphous Si₃N₄ into amorphous SiO₂, as a mean over its interfaces, is 0.28 eV (11%) under one laboratory's measurement.", "conventions": "A shift is positive where the binding energy is higher, and counts from a layer's mean line in the clean stack: Si 2p from that of the amorphous Si₃N₄. A mean line is that of the layer's regular inner atoms, with their mean initial state and the mean screening of up to three of them. A shift's initial-state part is that of the core's Kohn–Sham level in the ground state, and its final-state part is the rest, which comes from how the hole is screened. Each binding energy is calculated as a difference from the same line in a gas, and put on an absolute scale by the measured Si 2p at 107.3 eV in SiH₄ (as given in Ozaki, arXiv:1607.05544, 2016). A shift uses no measured value. The valence edge of amorphous Si₃N₄ is its bulk's, at the layer's middle in the clean stack, in each functional's own bands, and a crystal's includes spin–orbit coupling. Its distance from this cell's last filled level is our DFT code's, with r²SCAN's for PBEsol. A measurement from the Fermi level is higher by that level's height over the edge. An IAO charge is an atom's charge in our DFT code's intrinsic atomic orbitals, in HSE06, without the hole. Atoms keep their numbers in the clean stack. A depth counts from the plane that divides two layers, which an interface's own atoms can lie on either side of. Both interfaces are Si₃N₄ under SiO₂.", "mean_lines": [{"line": "Si 2p", "layer": "amorphous Si₃N₄", "inner_atoms": 32, "of_which_a_hole_counts_in_the_mean": 3, "shift_eV": "the zero", "Si 2p binding energy from the valence edge of amorphous Si₃N₄, eV": {"HSE06": 100.42, "r²SCAN": 100.98, "PBEsol": 101.09}, "standard_deviation_of_their_initial_state_shifts_in_PBEsol_eV": 0.3, "slope_of_the_layer's_initial_state_shifts_along_z_in_PBEsol_eV_per_nm": 0.0, "part of the line that is screening by the other layers, in the continuum model, eV": 0.04}, {"line": "Si 2p", "layer": "amorphous SiO₂", "inner_atoms": 17, "of_which_a_hole_counts_in_the_mean": 3, "shift_eV": {"HSE06": 1.57, "r²SCAN": 1.61, "PBEsol": 1.51}, "Si 2p binding energy from the valence edge of amorphous Si₃N₄, eV": {"HSE06": 101.99, "r²SCAN": 102.59, "PBEsol": 102.6}, "standard_deviation_of_their_initial_state_shifts_in_PBEsol_eV": 0.21, "slope_of_the_layer's_initial_state_shifts_along_z_in_PBEsol_eV_per_nm": 0.02, "part of the line that is screening by the other layers, in the continuum model, eV": -0.1}], "atoms_with_a_hole": [{"atom": "Si90", "place": "6.8 Å into the amorphous Si₃N₄ from interface 1", "bonds_angstrom": {"H91": 1.46, "N16": 1.724, "N52": 1.729, "N7": 1.751}, "iao_charge": 1.25, "Si 2p shift, eV": {"HSE06": -0.55, "r²SCAN": -0.54, "PBEsol": -0.52}, "parts_of_PBEsol's_shift_eV": {"initial_state": -0.55, "final_state": 0.03}}, {"atom": "Si161", "place": "2.4 Å into the amorphous Si₃N₄ from interface 1", "bonds_angstrom": {"O264": 1.636, "N10": 1.711, "N15": 1.752, "N68": 1.771}, "iao_charge": 1.57, "Si 2p shift, eV": {"HSE06": 0.67, "r²SCAN": 0.68, "PBEsol": 0.64}, "parts_of_PBEsol's_shift_eV": {"initial_state": 0.45, "final_state": 0.19}}, {"atom": "Si94", "place": "2.0 Å into the amorphous Si₃N₄ from interface 1", "bonds_angstrom": {"H95": 1.469, "N82": 1.712, "N28": 1.715, "N33": 1.757}, "iao_charge": 1.28, "Si 2p shift, eV": {"HSE06": -0.16, "r²SCAN": -0.14, "PBEsol": -0.13}, "parts_of_PBEsol's_shift_eV": {"initial_state": -0.42, "final_state": 0.29}}, {"atom": "Si120", "place": "1.4 Å into the amorphous Si₃N₄ from interface 1", "bonds_angstrom": {"N68": 1.721, "N67": 1.737, "N72": 1.769, "N69": 1.788}, "iao_charge": 1.47, "Si 2p shift, eV": {"HSE06": 0.55, "r²SCAN": 0.55, "PBEsol": 0.51}, "parts_of_PBEsol's_shift_eV": {"initial_state": 0.41, "final_state": 0.1}}, {"atom": "Si169", "place": "0.5 Å into the amorphous Si₃N₄ from interface 1", "bonds_angstrom": {"O210": 1.602, "O213": 1.646, "O248": 1.658, "N15": 1.767}, "iao_charge": 1.76, "Si 2p shift, eV": {"HSE06": 1.6, "r²SCAN": 1.62, "PBEsol": 1.53}, "parts_of_PBEsol's_shift_eV": {"initial_state": 0.93, "final_state": 0.6}}, {"atom": "Si110", "place": "0.8 Å into the amorphous SiO₂ from interface 1", "bonds_angstrom": {"O251": 1.613, "O209": 1.65, "N82": 1.71, "N45": 1.725}, "iao_charge": 1.67, "Si 2p shift, eV": {"HSE06": 0.95, "r²SCAN": 0.97, "PBEsol": 0.89}, "parts_of_PBEsol's_shift_eV": {"initial_state": 0.33, "final_state": 0.56}}, {"atom": "Si135", "place": "1.7 Å into the amorphous SiO₂ from interface 1", "bonds_angstrom": {"O220": 1.606, "O252": 1.607, "O212": 1.612, "O229": 1.633}, "iao_charge": 1.83, "Si 2p shift, eV": {"HSE06": 1.46, "r²SCAN": 1.5, "PBEsol": 1.39}, "parts_of_PBEsol's_shift_eV": {"initial_state": 0.55, "final_state": 0.84}}, {"atom": "Si126", "place": "4.8 Å into the amorphous SiO₂ from interface 1", "bonds_angstrom": {"O226": 1.58, "O249": 1.605, "O225": 1.609, "O259": 1.62}, "iao_charge": 1.85, "Si 2p shift, eV": {"HSE06": 1.31, "r²SCAN": 1.36, "PBEsol": 1.27}, "parts_of_PBEsol's_shift_eV": {"initial_state": 0.21, "final_state": 1.06}}, {"atom": "Si154", "place": "4.9 Å into the amorphous SiO₂ from interface 1", "bonds_angstrom": {"O226": 1.588, "O253": 1.617, "O239": 1.625, "O211": 1.626}, "iao_charge": 1.85, "Si 2p shift, eV": {"HSE06": 1.51, "r²SCAN": 1.56, "PBEsol": 1.46}, "parts_of_PBEsol's_shift_eV": {"initial_state": 0.47, "final_state": 0.99}}, {"atom": "Si145", "place": "5.8 Å into the amorphous SiO₂ from interface 1", "bonds_angstrom": {"O201": 1.61, "O233": 1.621, "O222": 1.633, "O206": 1.634}, "iao_charge": 1.84, "Si 2p shift, eV": {"HSE06": 1.68, "r²SCAN": 1.72, "PBEsol": 1.61}, "parts_of_PBEsol's_shift_eV": {"initial_state": 0.64, "final_state": 0.97}}, {"atom": "Si183", "place": "2.5 Å into the amorphous SiO₂ from interface 2", "bonds_angstrom": {"O191": 1.609, "O216": 1.624, "O243": 1.633, "N36": 1.714}, "iao_charge": 1.79, "Si 2p shift, eV": {"HSE06": 1.28, "r²SCAN": 1.32, "PBEsol": 1.23}, "parts_of_PBEsol's_shift_eV": {"initial_state": 0.49, "final_state": 0.74}}, {"atom": "Si179", "place": "at interface 2", "bonds_angstrom": {"O228": 1.611, "N20": 1.688, "N29": 1.689, "N47": 1.723}, "iao_charge": 1.57, "Si 2p shift, eV": {"HSE06": 0.1, "r²SCAN": 0.12, "PBEsol": 0.1}, "parts_of_PBEsol's_shift_eV": {"initial_state": -0.23, "final_state": 0.33}}, {"atom": "Si92", "place": "0.7 Å into the amorphous Si₃N₄ from interface 2", "bonds_angstrom": {"H93": 1.46, "O260": 1.627, "N37": 1.687, "N3": 1.823}, "iao_charge": 1.37, "Si 2p shift, eV": {"HSE06": 0.01, "r²SCAN": 0.04, "PBEsol": 0.03}, "parts_of_PBEsol's_shift_eV": {"initial_state": -0.3, "final_state": 0.33}}, {"atom": "Si101", "place": "1.1 Å into the amorphous Si₃N₄ from interface 2", "bonds_angstrom": {"O263": 1.602, "O208": 1.618, "O260": 1.656, "N71": 1.691}, "iao_charge": 1.71, "Si 2p shift, eV": {"HSE06": 0.8, "r²SCAN": 0.83, "PBEsol": 0.76}, "parts_of_PBEsol's_shift_eV": {"initial_state": 0.25, "final_state": 0.51}}, {"atom": "Si140", "place": "2.6 Å into the amorphous Si₃N₄ from interface 2", "bonds_angstrom": {"N24": 1.733, "N6": 1.738, "N47": 1.738, "N80": 1.744}, "iao_charge": 1.49, "Si 2p shift, eV": {"HSE06": 0.15, "r²SCAN": 0.16, "PBEsol": 0.14}, "parts_of_PBEsol's_shift_eV": {"initial_state": 0.02, "final_state": 0.12}}, {"atom": "Si168", "place": "5.9 Å into the amorphous Si₃N₄ from interface 2", "bonds_angstrom": {"N1": 1.659, "N4": 1.695, "N26": 1.732, "N50": 1.748}, "iao_charge": 1.49, "Si 2p shift, eV": {"HSE06": -0.38, "r²SCAN": -0.37, "PBEsol": -0.35}, "parts_of_PBEsol's_shift_eV": {"initial_state": -0.4, "final_state": 0.05}}, {"atom": "Si178", "place": "6.0 Å into the amorphous Si₃N₄ from interface 2", "bonds_angstrom": {"N48": 1.664, "N43": 1.701, "N11": 1.753, "N58": 1.757}, "iao_charge": 1.51, "Si 2p shift, eV": {"HSE06": 0.01, "r²SCAN": 0.01, "PBEsol": 0.01}, "parts_of_PBEsol's_shift_eV": {"initial_state": -0.03, "final_state": 0.04}}, {"atom": "Si134", "place": "6.8 Å into the amorphous Si₃N₄ from interface 2", "bonds_angstrom": {"N16": 1.736, "N65": 1.743, "N30": 1.75, "N40": 1.805}, "iao_charge": 1.45, "Si 2p shift, eV": {"HSE06": 0.34, "r²SCAN": 0.31, "PBEsol": 0.28}, "parts_of_PBEsol's_shift_eV": {"initial_state": 0.36, "final_state": -0.08}}], "agreement_of_the_functionals_on_those_shifts": {"margin": 0.1, "all methods": {"on_each_atom's_sign": {"agree": 15, "disagree": 0, "too_close_to_tell": 3}, "on_each_pair's_order": {"agree": 145, "disagree": 0, "too_close_to_tell": 8}}, "r²SCAN against HSE06": {"on_each_atom's_sign": {"agree": 15, "disagree": 0, "too_close_to_tell": 3}, "on_each_pair's_order": {"agree": 145, "disagree": 0, "too_close_to_tell": 8}, "mean_difference": 0.0206, "mean_absolute_difference_as_percent_of_the_mean_size": 3.2, "mean_absolute_difference_in_changes_between_atoms_as_percent_of_their_mean_size": 2.7}, "PBEsol against HSE06": {"on_each_atom's_sign": {"agree": 15, "disagree": 0, "too_close_to_tell": 3}, "on_each_pair's_order": {"agree": 145, "disagree": 0, "too_close_to_tell": 8}, "mean_difference": -0.0267, "mean_absolute_difference_as_percent_of_the_mean_size": 5.2, "mean_absolute_difference_in_changes_between_atoms_as_percent_of_their_mean_size": 5.0}}, "PBEsol's initial-state shifts of all the Si atoms, with no hole": [{"layer": "amorphous Si₃N₄", "bonded_to": "three N and one H", "atoms": 2, "mean_eV": -0.49, "range_eV": [-0.55, -0.42]}, {"layer": "amorphous Si₃N₄", "bonded_to": "two N, one H and one O", "atoms": 1, "mean_eV": -0.3}, {"layer": "amorphous Si₃N₄", "bonded_to": "four N", "atoms": 43, "mean_eV": 0.04, "range_eV": [-0.51, 0.99]}, {"layer": "amorphous Si₃N₄", "bonded_to": "three N and one O", "atoms": 10, "mean_eV": 0.12, "range_eV": [-0.35, 0.49]}, {"layer": "amorphous Si₃N₄", "bonded_to": "two N and two O", "atoms": 8, "mean_eV": 0.28, "range_eV": [-0.05, 0.62]}, {"layer": "amorphous SiO₂", "bonded_to": "three O and one N", "atoms": 9, "mean_eV": 0.41, "range_eV": [-0.02, 0.93]}, {"layer": "amorphous SiO₂", "bonded_to": "four O", "atoms": 24, "mean_eV": 0.52, "range_eV": [0.12, 0.94]}], "median minutes for one hole on 32 CPUs, with each functional starting from the last one's orbitals": {"PBEsol": 3.2, "r²SCAN": 3.8, "HSE06": 16.2}, "run_times": ["single points of the ground state in VASP, in PBEsol, then r²SCAN, then HSE06 (264 atoms): 3,114 s on 32 vCPUs (Intel Xeon).", "single points with a core hole in VASP, in PBEsol, then r²SCAN, then HSE06, 18 runs (264 atoms): 1,004 to 1,876 s each on 32 vCPUs (AMD EPYC, Intel Xeon)."]}